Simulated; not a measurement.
{"formula": "Ag2ScInS4", "space_group": "I-4", "property": "Raman spectrum", "method": {"name": "harmonic modes at Γ, from force constants, Born charges and Raman tensors by perturbation theory in r²SCAN, with Placzek's formula for a powder's areas at 532 nm and 300 K, off resonance", "program": "The DFT code, with our own scripts for the modes, their symmetries and their areas", "known_error": "In our tests on 40 insulators, half of 110 measured Raman lines were met within 1.4%, and nine in ten within 7%; the line of largest area was the one that is measured strongest in 8 of 10 crystals (whose spectra we took from memory), and no efficiency was set against a measured one."}, "notes": ["Strongest means of largest area. Widths aren't calculated, and a narrow line may stand taller.", "Only a few kinds of bond are examined in naming a mode's motion, so it may also stretch others.", "Stability away from Γ wasn't calculated.", "The remaining notes are on the crystal's structure and ground state.", "r²SCAN puts Cu's and Ag's filled d levels too high, so such a compound's gap is typically 0.6 to 1.1 eV too narrow, and can close."], "caution": "Some of these results are doubtful; see the notes after them.", "values": {"lines_allowed_by_symmetry": 15, "strongest_line_cm-1": 272, "strongest_line_percent_of_area": 47, "strongest_line_efficiency_1e-9_per_cm_per_sr": 2700, "total_efficiency_1e-9_per_cm_per_sr": 5700, "lines": [{"frequency_cm-1": 32, "symmetry": "E", "area_percent_of_strongest": null, "kinetic_energy_and_motion": "Ag 81%"}, {"frequency_cm-1": 48, "symmetry": "B", "area_percent_of_strongest": null, "kinetic_energy_and_motion": "Ag 64%, In 27%"}, {"frequency_cm-1": 63, "symmetry": "B", "area_percent_of_strongest": 6, "kinetic_energy_and_motion": "Ag 70%"}, {"frequency_cm-1": 77, "symmetry": "E", "area_percent_of_strongest": 23, "kinetic_energy_and_motion": "Ag 37%, In 32%, S 16%"}, {"frequency_cm-1": 133, "symmetry": "E", "area_percent_of_strongest": 17, "kinetic_energy_and_motion": "S 28%, Ag 26%, Sc 24%"}, {"frequency_cm-1": 159, "symmetry": "B", "area_percent_of_strongest": 9, "kinetic_energy_and_motion": "S 36%, In 28%, Sc 23%"}, {"frequency_cm-1": 202, "symmetry": "B", "area_percent_of_strongest": 13, "kinetic_energy_and_motion": "S 82%"}, {"frequency_cm-1": 206, "symmetry": "E", "area_percent_of_strongest": 18, "kinetic_energy_and_motion": "S 85%"}, {"frequency_cm-1": 230, "symmetry": "A", "area_percent_of_strongest": "<1", "kinetic_energy_and_motion": "S 100%"}, {"frequency_cm-1": 272, "symmetry": "A", "area_percent_of_strongest": 100, "kinetic_energy_and_motion": "S 100%"}, {"frequency_cm-1": 287, "symmetry": "E", "area_percent_of_strongest": 2, "kinetic_energy_and_motion": "S 76%, In 18%; stretches In–S"}, {"frequency_cm-1": 301, "symmetry": "B", "area_percent_of_strongest": 2, "kinetic_energy_and_motion": "S 79%, In 16%; stretches In–S"}, {"frequency_cm-1": 334, "symmetry": "A", "area_percent_of_strongest": "<1", "kinetic_energy_and_motion": "S 100%"}, {"frequency_cm-1": 345, "symmetry": "E", "area_percent_of_strongest": 19, "kinetic_energy_and_motion": "S 57%, Sc 43%; stretches Sc–S"}, {"frequency_cm-1": 349, "symmetry": "B", "area_percent_of_strongest": 5, "kinetic_energy_and_motion": "S 58%, Sc 41%; stretches Sc–S"}], "optical_modes_by_where_symmetry_allows_them": {"Raman": "3A", "Raman and infrared": "6B + 6E"}, "mean_electronic_permittivity": 6.01}, "structure": {"cell": {"a": 5.837, "c": 11.459}, "sites": [["Ag", "2a", 0, 0, 0], ["Ag", "2c", 0, 0.5, 0.25], ["Sc", "2b", 0, 0, 0.5], ["In", "2d", 0, 0.5, 0.75], ["S", "8g", 0.2352, 0.2489, 0.6241]], "relaxed_in": "r²SCAN", "starting_structure": "a calculated one from the Alexandria database"}, "ground_state": {"method": "r²SCAN", "program": "dft", "energy_above_hull_meV_per_atom": 75, "magnetic_order": "none"}, "notes_on_the_results": {"notes": ["Its lines under 50 cm⁻¹ aren't counted among the strongest, in the shares or in the efficiencies. They lie close to the laser's own line, and their areas go nearly as the inverse square of an unsure frequency. As calculated, and in percent of the strongest line above 50 cm⁻¹, those areas are 3 at 32 and 1 at 48 cm⁻¹.", "In the vibration at 272 cm⁻¹, with the largest move of an atom taken as 0.1 Å, the first-order changes of length include +0.05 Å for Sc–S (2.45 Å long), +0.06 Å for In–S (2.47 Å long) and −0.06 Å for Ag–S (2.56 Å long).", "For the three strongest lines above 50 cm⁻¹, the sites with at least 15% of the kinetic energy are: S (100%) in the A line at 272 cm⁻¹; In (32%), Ag2 (21%), Ag1 (16%) and S (16%) in the E line at 77 cm⁻¹; S (57%) and Sc (43%) in the E line at 345 cm⁻¹. An element's sites are numbered in the structure's order.", "With a least direct gap of only 2.01 eV in r²SCAN, the Raman strengths are rough, and in our test a gap of 1.2 eV gave ZnO the wrong strongest line. They grow fast as a gap narrows, so any error in the gap shows in them, and a laser of 2.33 eV that is near the real gap, or above it, gives other strengths, by resonance.", "Polar modes are given at their transverse frequencies, with only the Raman area that is scattered within about 15 cm⁻¹ of those. Their longitudinal and oblique waves scatter at other frequencies, up to 392 cm⁻¹, and are left out of the lines, the total and the shares."]}, "run_times": {"this_property": ["r²SCAN DFPT Γ-point phonons, permittivity and Born charges with their ground state (8 atoms, 75 k-points, further k-points of its own for the field's response): 32 s on 16 vCPUs (Intel Xeon).", "r²SCAN DFPT Raman tensors and χ⁽²⁾ with their ground state (8 atoms, 4×4×4 k-mesh, further k-points of its own for the field's response): 75 s on 16 vCPUs (Intel Xeon).", "Together these used 29 vCPU-minutes."]}}